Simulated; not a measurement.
{"formula": "Ca2YIrO6", "space_group": "P2_1/c", "property": "relaxed structure and formation energy", "method": {"name": "r²SCAN", "program": "our DFT code", "known_error": "On oxides and halides in our tests, it missed measured formation enthalpies by 0.07 eV per atom and volumes by 1% on average. Its competing phases and elements may have used one too. Put on one zero, their energies agreed within 0.13 meV per atom in nine of ten, but about one magnetic run in fifty ended in another state."}, "notes": ["A learned potential took the relaxation's first steps, and DFT finished it. No distortion of lower symmetry was looked for, except any that an order of spins or orbitals brings, so the crystal may be unstable against one.", "The values with spin–orbit coupling rest on a further run, with no atom moved and the spins started along c. All the others leave it out. In our tests on six compounds, our DFT code and VASP differed by 0.01 eV per atom on average in the coupling's effect on the formation energy.", "The hull is built from a list of measured and predicted phases of these elements, in the same method. Most of those were relaxed by a learned potential and then loosely by DFT, which in a few left the potential's cell as it was.", "In our tests the cohesive energies of 22 transition metals missed by 0.4 eV per atom on average, and a compound carries its elements' errors in proportion.", "The states at the Fermi level are averaged over about 0.1 eV.", "A label such as O1 counts that element's sites, in the structure's order.", "The formation energy is relative to fcc Ca, hcp Y (ferromagnetic in r²SCAN, unlike the real metal; the moments lower that metal by about 40 meV per Y atom), fcc Ir and O₂ molecules.", "Our list of phases has no other structure of this formula, so none was compared.", "Without a U, r²SCAN can turn an insulating oxide or halide with moments into a metal.", "The magnetic orders were compared without spin–orbit coupling, which is strong on Ir, and can change which is lowest.", "r²SCAN can give a metal moments that are too large, or that the real one lacks, and can choose the wrong order."], "caution": "Some of these results are doubtful; see the notes after them.", "values": {"formation_energy_eV_per_atom": -2.596, "energy_above_hull_meV_per_atom": 43, "cohesive_energy_eV_per_atom": 5.84, "band_gap_eV": 0.0, "states_at_fermi_level_per_eV_per_atom": 0.28, "unenhanced_sommerfeld_coefficient_mJ_per_K2_per_mol_of_atoms": 0.67, "density_g_per_cm3": 5.94, "volume_Å3_per_atom": 12.78, "magnetic_order": "ferromagnetic", "kind_of_order_is_decided_in_this_method": true, "net_moment_μB_per_formula_unit": 2.0, "formation_energy_with_spin_orbit_eV_per_atom": -2.614, "band_gap_with_spin_orbit_eV": 0.0, "states_at_fermi_level_with_spin_orbit_per_eV_per_atom": 0.21, "dimensions_of_bonding": 3, "is_polar": false, "nearest_neighbours_Å": {"Ir–O": 1.96, "Y–O": 2.21, "Ca–O": 2.35}, "neighbours": {"Ca": "8 O at 2.35 to 2.87 Å [1 more O at 3.34 Å]", "Y": "6 O (2 at 2.21 and 4 at 2.23 Å) [YO₆ octahedron, angles 86 to 94°]", "Ir": "6 O (2 at 1.96, 2 at 1.97 and 2 at 1.98 Å) [IrO₆ octahedron]", "O1": "1 Ir at 1.97 Å, 1 Y at 2.23 Å and 2 Ca at 2.35 and 2.42 Å", "O2": "1 Ir at 1.96 Å, 1 Y at 2.21 Å and 3 Ca (1 at 2.36, 1 at 2.62 and 1 at 2.87 Å)", "O3": "1 Ir at 1.98 Å, 1 Y at 2.23 Å and 3 Ca (1 at 2.37, 1 at 2.58 and 1 at 2.85 Å)"}, "shortest_distances_of_other_pairs_Å": {"Ca–Ir": 3.24, "Ca–Y": 3.24, "Ca–Ca": 3.87, "Y–Ir": 3.99}, "lowest_mixture_of_other_formulas": [{"formula": "Ca5Ir3O12", "space_group": "P-62m", "share_of_atoms": 0.5, "formation_energy_eV_per_atom": -2.159, "structure_is_from": "OQMD"}, {"formula": "Y2O3", "space_group": "Ia-3", "share_of_atoms": 0.25, "formation_energy_eV_per_atom": -3.871, "structure_is_from": "the Materials Project"}, {"formula": "Ca3IrO6", "space_group": "R-3", "share_of_atoms": 0.25, "formation_energy_eV_per_atom": -2.364, "structure_is_from": "OQMD"}], "energy_above_that_mixture_meV_per_atom": 43}, "structure": {"cell": {"a": 5.552, "b": 5.776, "c": 9.64, "beta": 124.23}, "sites": [["Ca", "4e", 0.2688, 0.0582, 0.7504], ["Y", "2a", 0, 0, 0], ["Ir", "2d", 0.5, 0, 0.5], ["O", "4e", 0.1583, 0.0423, 0.2684], ["O", "4e", 0.2686, 0.6869, 0.0542], ["O", "4e", 0.3811, 0.2161, 0.0617]], "relaxed_in": "r²SCAN", "before_relaxation": {"source": "a calculated one from the Alexandria database", "space_group": "P2_1/c", "cell": {"a": 5.612, "b": 5.825, "c": 9.773, "beta": 124.36}, "sites": [["Ca", "4e", 0.2663, 0.0564, 0.7494], ["Y", "2a", 0, 0, 0], ["Ir", "2d", 0.5, 0, 0.5], ["O", "4e", 0.157, 0.0438, 0.2673], ["O", "4e", 0.2691, 0.6871, 0.0555], ["O", "4e", 0.382, 0.2162, 0.0615]]}}, "notes_on_the_results": {"notes": ["Through its 8 O, Ca shares faces with 1 Y and 1 Ir, edges with 4 Ca, 2 Y and 2 Ir, and corners with 6 Ca, 1 Y and 1 Ir. Through its 6 O, Y shares faces with 2 Ca, edges with 4 Ca, and corners with 2 Ca and 6 Ir. Through its 6 O, Ir shares faces with 2 Ca, edges with 4 Ca, and corners with 2 Ca and 6 Y.", "It has no gap, as the valence and conduction bands overlap, by at least 0.35 eV.", "With spin–orbit coupling it has no gap, as the valence and conduction bands, of both spins together, overlap by at least 0.28 eV. Without it there is none, as they overlap by at least 0.35 eV. The two overlaps come from different k-points, so a change in them needn't all be the coupling's.", "By the formula's charges, its Ir has four 5d electrons, and in an octahedron spin–orbit coupling usually leaves such an ion with no moment (J = 0). So the real crystal may well have no moments on Ir, and no order of them. In our tests K₂OsBr₆ and Ba₂YIrO₆ kept their moments even with the coupling, though both are really non-magnetic (Warzanowski et al., doi:10.1103/PhysRevB.108.125120, 2023; and Hammerath et al., arXiv:1707.06027, 2017)."]}, "run_times": {"relaxation_and_ground_state": ["The learned potential PET-MAD, first guess at the structure, which DFT may not use (20 atoms): 10 s on 4 vCPUs (Intel Xeon).", "Our DFT code, r²SCAN single point, 2 runs (20 atoms): 17 s (96 k-points, light settings) and 23 s (36 k-points, spin-polarised) on 4 vCPUs (AMD EPYC).", "Our DFT code, r²SCAN single point, 18 runs (spin-polarised): from 11 s (20 atoms, 96 k-points, light settings) to 5.2 min (40 atoms, 288 k-points) on 16 vCPUs (AMD EPYC), summing to 22 min.", "Our DFT code, r²SCAN relaxation, 5 runs (spin-polarised): from 64 s (40 atoms, 36 k-points, 9 steps) to 6.4 min (80 atoms, 40 k-points, 10 steps) on 16 vCPUs (AMD EPYC), summing to 13 min.", "Our DFT code, r²SCAN single point with band energies, 4 runs (20 atoms, 576 k-points, spin-polarised): from 49 s (bands at 51 k-points) to 92 s (bands at 226 k-points) on 16 vCPUs (AMD EPYC), summing to 4.2 min.", "Our DFT code, r²SCAN single point with density of states (20 atoms, 72 k-points, 576-point k-mesh for the density of states, spin-polarised): 30 s on 16 vCPUs (AMD EPYC).", "Our DFT code, r²SCAN+SOC single point with density of states (20 atoms, 72 k-points, 576-point k-mesh for the density of states): 5.0 min on 16 vCPUs (AMD EPYC).", "Our DFT code, r²SCAN+SOC single point with band energies (20 atoms, 72 k-points, bands at 19 k-points): 2.1 min on 16 vCPUs (AMD EPYC).", "Together these used 13 vCPU-hours."]}}